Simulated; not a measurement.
{"formula": "MgZr2Zn", "space_group": "Cm", "property": "plasma frequency and Fermi velocity", "method": {"name": "r²SCAN", "program": "The DFT code and BoltzTraP2 26.3.1", "known_error": "In our tests on 28 metals, its plasma frequencies missed the measured ones by 13% in the median and were mostly too high, most of all in the magnets Fe and FeSn, at 1.7 and 2.6 times the measured."}, "notes": ["BoltzTraP2 interpolated the bands from 2017 irreducible k-points. The sums over the Fermi surface are at 300 K, without spin–orbit coupling. The plasma frequency is Drude's, unscreened. All electrons are taken to have one mean free path λ, which isn't calculated. Correlations that make electrons heavier are left out."], "values": {"plasma_frequency_eV": 3.18, "rms_fermi_velocity_1e5_m_per_s": 3.12, "resistivity_times_mean_free_path_1e-16_ohm_m2": 16.1, "lowest_plasma_frequency_eV": 2.91, "highest_plasma_frequency_eV": 3.57, "resistivity_times_mean_free_path_along_best_axis_1e-16_ohm_m2": 13.7, "resistivity_times_mean_free_path_along_worst_axis_1e-16_ohm_m2": 18.1}, "structure": {"cell": {"a": 10.779, "b": 3.205, "c": 5.116, "beta": 113.93}, "sites": [["Mg", "2a", 0, 0, 0], ["Zr", "2a", 0.2217, 0, 0.6692], ["Zr", "2a", 0.4585, 0, 0.4661], ["Zn", "2a", 0.7201, 0, 0.1567]], "relaxed_in": "r²SCAN", "starting_structure": "a calculated one from the Alexandria database"}, "ground_state": {"method": "r²SCAN", "program": "dft", "energy_above_hull_meV_per_atom": 96, "magnetic_order": "none"}, "notes_on_the_results": {"notes": ["The plasma frequency is 3.57 eV at 5° from a, 3.03 along b and 2.91 at 5° from the normal to the ab plane, with a root mean square of 3.18. On their own k-mesh, these sums have 0.80 states per eV and atom at the Fermi level.", "The resistivity times λ is 13.7 × 10⁻¹⁶ Ω m² at 8° from a, 17.1 along b and 18.1 at 8° from the normal to the ab plane, with a harmonic mean of 16.1."]}, "run_times": {"this_property": ["r²SCAN single point with band energies, 3 runs (4 atoms, 576 k-points): from 9 s (bands at 257 k-points) to 11 s (bands at 320 k-points) on 4 vCPUs (AMD EPYC), summing to 31 s.", "r²SCAN single point with band energies, 2 runs (4 atoms, 576 k-points): 13 s (bands at 699 k-points) and 30 s (bands at 2,017 k-points) on 16 vCPUs (Intel Xeon).", "BoltzTraP2, band interpolation and Boltzmann transport, 3 runs (4 atoms, 4 bands): from 3 s (257 irreducible k-points) to 19 s (2,017 irreducible k-points) on 4 vCPUs (AMD EPYC), summing to 26 s.", "Together these used 15 vCPU-minutes."]}}